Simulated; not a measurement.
{"series": "Core levels of the products of the adsorption of SiCl4 on AlN(10-10)", "what_changes": "how the surface is ended", "about": "These values are gathered from the members' own records, and the series may have further members that aren't given here. A pair of members is compared in the methods that have both. The methods disagree on it if two put it in opposite orders, each by more than any stated margin, and it's otherwise too close to tell if one is within that margin. Signs are counted likewise. A percentage is null where the mean size is within the margin. Agreement between methods doesn't show that they're right.", "quantities": [{"quantity": "Si 2p3/2 binding energy from the clean face's vacuum level, in eV", "methods_and_checks": ["Plane-wave PAW DFT in VASP 6.6.1, as the difference of total energies with and without a core hole, corrected on a surface for the hole's periodic images. Each functional takes the same structure, which r²SCAN+rVV10 in our DFT code relaxed, mostly from a learned potential's proposal. Each element's binding energies are tied to one measured line, so the functionals' agreement on their size shows little, and it's their changes between members that test them. The runs have a frozen core, and on our test molecules r²SCAN's 2p shifts of Al, Si, P and S were on average 6 to 7% larger than all-electron PySCF's, by up to 0.6 eV, and some metals' were off by as large a share or more. A small shift whose initial- and final-state parts nearly cancel can be off by a larger one. A member with unlike atoms of an element gives the sort that its note names. Unless the quantity names an element, that atom can be of another element from one member to the next, as the one that binds comes first. Outside metals each face has its own zero, its vacuum level, so a change of binding energy between faces includes that of their potentials, and spectra wouldn't show it as it stands. Members can differ in their site and coverage, and their own records have the known errors."], "members": [{"member": "bare AlN(10-10)", "note": "2p3/2 of Si in Cl3Si, bonded to 3 Cl, and to N of the surface; its sort is unchecked against measurements", "r²SCAN": 108.29, "HSE06": 108.37, "PBEsol": 108.09}, {"member": "AlN(10-10), with one OH on each top Al and one H on each top N", "note": "2p3/2 of Si in Cl3Si, bonded to 3 Cl, and to O of the surface; its sort is unchecked against measurements", "r²SCAN": 107.8, "HSE06": 107.86, "PBEsol": 107.55}], "agreement": {"margin": 0.1, "all methods": {"on_each_member's_sign": {"agree": 2, "disagree": 0}, "on_each_pair's_order": {"agree": 1, "disagree": 0}}, "HSE06 against r²SCAN": {"on_each_member's_sign": {"agree": 2, "disagree": 0}, "on_each_pair's_order": {"agree": 1, "disagree": 0}, "mean_difference": 0.07, "mean_absolute_difference_as_percent_of_the_mean_size": 0.1, "mean_absolute_difference_in_changes_between_members_as_percent_of_their_mean_size": 4.1}, "PBEsol against r²SCAN": {"on_each_member's_sign": {"agree": 2, "disagree": 0}, "on_each_pair's_order": {"agree": 1, "disagree": 0}, "mean_difference": -0.225, "mean_absolute_difference_as_percent_of_the_mean_size": 0.2, "mean_absolute_difference_in_changes_between_members_as_percent_of_their_mean_size": 10.2}}}, {"quantity": "shift from free SiCl4's Si bonded to 4 Cl, in eV", "methods_and_checks": ["Plane-wave PAW DFT in VASP 6.6.1, as the difference of total energies with and without a core hole, corrected on a surface for the hole's periodic images. Each functional takes the same structure, which r²SCAN+rVV10 in our DFT code relaxed, mostly from a learned potential's proposal. Each element's binding energies are tied to one measured line, so the functionals' agreement on their size shows little, and it's their changes between members that test them. The runs have a frozen core, and on our test molecules r²SCAN's 2p shifts of Al, Si, P and S were on average 6 to 7% larger than all-electron PySCF's, by up to 0.6 eV, and some metals' were off by as large a share or more. A small shift whose initial- and final-state parts nearly cancel can be off by a larger one. A member with unlike atoms of an element gives the sort that its note names. Unless the quantity names an element, that atom can be of another element from one member to the next, as the one that binds comes first. Outside metals each face has its own zero, its vacuum level, so a change of binding energy between faces includes that of their potentials, and spectra wouldn't show it as it stands. Members can differ in their site and coverage, and their own records have the known errors."], "members": [{"member": "bare AlN(10-10)", "note": "2p3/2 of Si in Cl3Si, bonded to 3 Cl, and to N of the surface; counted from free SiCl4's Si bonded to 4 Cl; its sort is unchecked against measurements", "r²SCAN": -1.91, "HSE06": -1.91, "PBEsol": -1.9}, {"member": "AlN(10-10), with one OH on each top Al and one H on each top N", "note": "2p3/2 of Si in Cl3Si, bonded to 3 Cl, and to O of the surface; counted from free SiCl4's Si bonded to 4 Cl; its sort is unchecked against measurements", "r²SCAN": -2.4, "HSE06": -2.41, "PBEsol": -2.44}], "agreement": {"margin": 0.1, "all methods": {"on_each_member's_sign": {"agree": 2, "disagree": 0}, "on_each_pair's_order": {"agree": 1, "disagree": 0}}, "HSE06 against r²SCAN": {"on_each_member's_sign": {"agree": 2, "disagree": 0}, "on_each_pair's_order": {"agree": 1, "disagree": 0}, "mean_difference": -0.005, "mean_absolute_difference_as_percent_of_the_mean_size": 0.2, "mean_absolute_difference_in_changes_between_members_as_percent_of_their_mean_size": 2.0}, "PBEsol against r²SCAN": {"on_each_member's_sign": {"agree": 2, "disagree": 0}, "on_each_pair's_order": {"agree": 1, "disagree": 0}, "mean_difference": -0.015, "mean_absolute_difference_as_percent_of_the_mean_size": 1.2, "mean_absolute_difference_in_changes_between_members_as_percent_of_their_mean_size": 10.2}}}, {"quantity": "Cl 2p3/2 binding energy from the clean face's vacuum level, in eV", "methods_and_checks": ["Plane-wave PAW DFT in VASP 6.6.1, as the difference of total energies with and without a core hole, corrected on a surface for the hole's periodic images. Each functional takes the same structure, which r²SCAN+rVV10 in our DFT code relaxed, mostly from a learned potential's proposal. Each element's binding energies are tied to one measured line, so the functionals' agreement on their size shows little, and it's their changes between members that test them. The runs have a frozen core, and on our test molecules r²SCAN's 2p shifts of Al, Si, P and S were on average 6 to 7% larger than all-electron PySCF's, by up to 0.6 eV, and some metals' were off by as large a share or more. A small shift whose initial- and final-state parts nearly cancel can be off by a larger one. A member with unlike atoms of an element gives the sort that its note names. Unless the quantity names an element, that atom can be of another element from one member to the next, as the one that binds comes first. Outside metals each face has its own zero, its vacuum level, so a change of binding energy between faces includes that of their potentials, and spectra wouldn't show it as it stands. Members can differ in their site and coverage, and their own records have the known errors."], "members": [{"member": "bare AlN(10-10)", "note": "2p3/2 of Cl in Cl3Si, bonded to Si, and to Al of the surface; its sort is unchecked against measurements", "r²SCAN": 205.49, "HSE06": 205.45, "PBEsol": 205.44}, {"member": "AlN(10-10), with one OH on each top Al and one H on each top N", "note": "2p3/2 of Cl in Cl3Si, bonded to Si; its sort is unchecked against measurements", "r²SCAN": 204.52, "HSE06": 204.52, "PBEsol": 204.47}], "agreement": {"margin": 0.1, "all methods": {"on_each_member's_sign": {"agree": 2, "disagree": 0}, "on_each_pair's_order": {"agree": 1, "disagree": 0}}, "HSE06 against r²SCAN": {"on_each_member's_sign": {"agree": 2, "disagree": 0}, "on_each_pair's_order": {"agree": 1, "disagree": 0}, "mean_difference": -0.02, "mean_absolute_difference_as_percent_of_the_mean_size": 0.0, "mean_absolute_difference_in_changes_between_members_as_percent_of_their_mean_size": 4.1}, "PBEsol against r²SCAN": {"on_each_member's_sign": {"agree": 2, "disagree": 0}, "on_each_pair's_order": {"agree": 1, "disagree": 0}, "mean_difference": -0.05, "mean_absolute_difference_as_percent_of_the_mean_size": 0.0, "mean_absolute_difference_in_changes_between_members_as_percent_of_their_mean_size": 0.0}}}, {"quantity": "shift from free SiCl4's Cl bonded to Si, in eV", "methods_and_checks": ["Plane-wave PAW DFT in VASP 6.6.1, as the difference of total energies with and without a core hole, corrected on a surface for the hole's periodic images. Each functional takes the same structure, which r²SCAN+rVV10 in our DFT code relaxed, mostly from a learned potential's proposal. Each element's binding energies are tied to one measured line, so the functionals' agreement on their size shows little, and it's their changes between members that test them. The runs have a frozen core, and on our test molecules r²SCAN's 2p shifts of Al, Si, P and S were on average 6 to 7% larger than all-electron PySCF's, by up to 0.6 eV, and some metals' were off by as large a share or more. A small shift whose initial- and final-state parts nearly cancel can be off by a larger one. A member with unlike atoms of an element gives the sort that its note names. Unless the quantity names an element, that atom can be of another element from one member to the next, as the one that binds comes first. Outside metals each face has its own zero, its vacuum level, so a change of binding energy between faces includes that of their potentials, and spectra wouldn't show it as it stands. Members can differ in their site and coverage, and their own records have the known errors."], "members": [{"member": "bare AlN(10-10)", "note": "2p3/2 of Cl in Cl3Si, bonded to Si, and to Al of the surface; counted from free SiCl4's Cl bonded to Si; its sort is unchecked against measurements", "r²SCAN": -1.22, "HSE06": -1.27, "PBEsol": -1.25}, {"member": "AlN(10-10), with one OH on each top Al and one H on each top N", "note": "2p3/2 of Cl in Cl3Si, bonded to Si; counted from free SiCl4's Cl bonded to Si; its sort is unchecked against measurements", "r²SCAN": -2.19, "HSE06": -2.2, "PBEsol": -2.23}], "agreement": {"margin": 0.1, "all methods": {"on_each_member's_sign": {"agree": 2, "disagree": 0}, "on_each_pair's_order": {"agree": 1, "disagree": 0}}, "HSE06 against r²SCAN": {"on_each_member's_sign": {"agree": 2, "disagree": 0}, "on_each_pair's_order": {"agree": 1, "disagree": 0}, "mean_difference": -0.03, "mean_absolute_difference_as_percent_of_the_mean_size": 1.8, "mean_absolute_difference_in_changes_between_members_as_percent_of_their_mean_size": 4.1}, "PBEsol against r²SCAN": {"on_each_member's_sign": {"agree": 2, "disagree": 0}, "on_each_pair's_order": {"agree": 1, "disagree": 0}, "mean_difference": -0.035, "mean_absolute_difference_as_percent_of_the_mean_size": 2.1, "mean_absolute_difference_in_changes_between_members_as_percent_of_their_mean_size": 1.0}}}]}